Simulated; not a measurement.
{"film": "amorphous Nb₂O₅", "guest": "La", "method": "Plane-wave PAW DFT in our DFT code, at Γ, in fixed periodic cells with one added atom of the guest. Many starts were proposed by a learned potential, and r²SCAN found every structure here, with a cutoff of 330 eV, coarse grids and a held total spin. Energies are single points at those structures, with a free spin and the program's search for lower electronic states, in r²SCAN, r²SCAN+rVV10 and PBEsol at 570 eV, and in HSE06 and DD-PBE0 at 510 eV. (The cutoffs are smooth, and the program's warnings quote their upper ends, 10% higher.) Another method may prefer another site, spin or path than r²SCAN's. DD-PBE0 is PBE0 with 1/ε∞ of exact exchange, here 0.21. A full shell with a wide gap was tested for a magnetic state only in r²SCAN. There is no spin–orbit coupling, and no thermal or zero-point term. A cell's highest filled and lowest empty Kohn–Sham levels are given where they lie at the guest, shifted for its images, which can put them outside the gap.", "cells": "The film is modelled by 6 periodic cells, with no surface, which were chosen from 8 for a low energy and a wide gap. First the learned potential PET-MAD-S 1.6 quenched them from the melt at a median rate of about 60 K/ps, with springs to keep hot anions from pairing. r²SCAN, in an earlier build of our DFT code, then aged each by keeping whichever of over 100 local disturbances lowered it, and r²SCAN+rVV10 relaxed it to zero stress. This record uses 2 of them.", "check_against_measurements": "We found no measured energy of solution or charge level to check these against. Ten ions' bonds in silica, two silicate glasses and As₂Se₃ were a mean of 3.7% from those in X-ray absorption, and mostly too long, which missed our mark of 3%. The measured ions have compensating charges nearby, which these lack, and six are in a glass of another composition.", "known_errors": "Cells scatter by a median 0.14 eV, and in 10 trials another seed's first search moved the stablest energy by a mean of 0.15 eV (each about 6% of a typical one), and at worst by 0.65 eV. In cells four times as large, 9 energies at charge +1 moved by a mean of 0.02 eV (about 1%), 16 at +2 by 0.10 eV (2%), and 10 at higher charges by 0.25 eV (5%), and at worst by 0.53 eV. About a tenth of charged sites have a potential that is centred away from the guest, and can be further off. VASP's r²SCAN, at the same structures, differed from 21 energies of solution by a mean of 0.04 eV (1.5%). A search twice as hard found a site over 0.1 eV lower for 16 of 81 charges, and ended that much higher for 3. Real films have rarer and deeper sites, and other defects, than a few small cells do, and their density may differ.", "film_alone": {"atoms_in_a_cell": {"Nb": 30, "O": 75}, "density_g_per_cm3": 4.68, "r²SCAN_permittivity_at_Γ_as_a_median_of_three_cells": {"static": 28.26, "optical": 4.8}, "gap_at_Γ_eV": {"r²SCAN": 3.12, "r²SCAN+rVV10": 3.12, "PBEsol": 2.72, "HSE06": 4.12, "DD-PBE0": 4.53}}, "definitions": "An energy of solution is that of moving one atom from its own crystal (fcc La, relaxed in each semilocal method on a dense mesh), or from the vacuum, to the lowest site found in a cell. Any electrons go to or from the middle of that method's gap. A real contact sets another Fermi level, and each eV higher adds the charge × 1 eV, so a negative energy needn't mean that the metal dissolves. A charge is the whole cell's, and needn't be the guest's oxidation state. Its images are corrected by Kumagai and Oba's scheme. Charges from 0 to +3 were tried. A learned potential relaxed over 100 starts in a cell, in its voids and its bonds, and at each charge r²SCAN relaxed the lowest few and some others. In cell 1 r²SCAN also started from low sites found there for Y, Sc and In. In cell 2 r²SCAN also started from low sites found there for Bi and In. The guest replaces no atom, so a slow reaction with the film could end lower. A charge has values only if r²SCAN leaves no loose electron, hole or spin in the film in at least half of the cells, though the film's own bonds may take up or give a pair of electrons. A level under 0 or over the gap lies in a band. Two of the film's atoms count as bonded up to 0.33 Å over their covalent radii's sum, unless both are Si, Ge, B or P and they share two or more N, O or C neighbours. A bond is listed as broken or made only if their distance also changes by over 0.5 Å, and a metal's contacts with metals, Si or Ge aren't listed.", "stablest_charge_at_mid-gap": {"r²SCAN": "+3", "r²SCAN+rVV10": "+3", "PBEsol": "+3", "HSE06": "+3", "DD-PBE0": "+3"}, "its_mean_energy_of_solution_eV": {"from_its_crystal": {"r²SCAN": -9.42, "r²SCAN+rVV10": -9.67, "PBEsol": -8.57}, "from_the_free_atom": {"r²SCAN": -13.35, "r²SCAN+rVV10": -13.88, "PBEsol": -13.32, "HSE06": -13.65, "DD-PBE0": -13.52}}, "references'_moments_μB": {"the_free_atom": {"r²SCAN": 3.0, "r²SCAN+rVV10": 3.0, "PBEsol": 1.0, "HSE06": 1.0, "DD-PBE0": 1.0}}, "methods_agree_on": {"the_sign_from_its_crystal": true, "the_sign_from_the_free_atom": true}, "by_charge": {"+3": {"mean_from_its_crystal_eV": {"r²SCAN": -9.42, "r²SCAN+rVV10": -9.67, "PBEsol": -8.57}, "mean_from_the_free_atom_eV": {"r²SCAN": -13.35, "r²SCAN+rVV10": -13.88, "PBEsol": -13.32, "HSE06": -13.65, "DD-PBE0": -13.52}, "r²SCAN_lowest_sites": {"cell 1": {"from_its_crystal_eV": -9.36, "charge_correction_in_that_eV": 0.67, "film's_bonds_changed": {"broken": {"Nb–O": 6}, "made": {"Nb–O": 4}}, "neighbours_Å": "O 2.42, O 2.43, O 2.45, O 2.52, O 2.61, O 2.62, O 2.62, O 3.29", "guest's_Bader_charge_e": 2.3, "cell's_moment_μB": 0, "atoms_within_3.6_Å_of_the_guest_xyz": "O 2.07 -0.76 -1.00; O 1.38 1.97 -0.36; O -2.05 0.51 1.24; O -0.02 -2.35 -0.89; O -0.16 1.16 -2.34; O -0.67 -1.93 1.63; O 0.18 0.35 2.59; O -0.63 2.80 1.61; Nb -1.42 -0.76 3.00; Nb 1.52 -2.31 -2.15; Nb 0.66 2.85 -2.01"}, "cell 2": {"from_its_crystal_eV": -9.48, "charge_correction_in_that_eV": 0.63, "film's_bonds_changed": {"broken": {"Nb–O": 10}, "made": {"Nb–O": 6}}, "neighbours_Å": "O 2.31, O 2.37, O 2.46, O 2.61, O 2.64, O 2.64, O 2.81, O 3.09, O 3.29", "guest's_Bader_charge_e": 2.3, "cell's_moment_μB": 0, "atoms_within_3.6_Å_of_the_guest_xyz": "O -2.18 -0.19 -0.74; O -0.02 -1.54 -1.80; O -1.33 1.12 1.74; O -0.18 -2.12 1.51; O -0.80 2.49 -0.38; O 0.50 1.41 -2.18; O 1.17 2.11 1.44; O 2.35 -1.94 0.53; O 2.83 -0.09 -1.67; Nb -0.84 3.12 1.35"}}}}, "charges_with_no_value": {"0": "In r²SCAN an electron lies in the film, away from the guest, in most or all of the cells.", "+1": "In r²SCAN an electron lies in the film, away from the guest, in most or all of the cells.", "+2": "In r²SCAN an electron lies in the film, away from the guest, in most or all of the cells."}, "notes_on_the_results": {"doubts": ["At charge +3 in cell 2, a site that was lower only by the film's own settling was passed over."]}, "run_times": ["the guest's starting places, by geometry alone, 2 runs: 7 to 8 s each on 4 vCPUs (Intel Xeon).", "relaxations with a learned potential, and not DFT, 16 runs (106 atoms): 4 to 22 s each on one shared H100.", "relaxations at each charge, in r²SCAN at the searches' cutoff, in our DFT code, 2 runs (106 atoms): 1,015 to 1,040 s each on 16 vCPUs (AMD EPYC 9755, Intel Xeon 6975P-C).", "relaxations at each charge, in r²SCAN at the searches' cutoff, in our DFT code, 5 runs (106 atoms): 1 to 427 s each on 4 vCPUs (AMD EPYC 9755).", "single points in r²SCAN, then r²SCAN+rVV10, then PBEsol, with the search for lower states, in our DFT code, 4 runs (105 to 106 atoms): 90 to 199 s each on 8 vCPUs (AMD EPYC, AMD EPYC 9755, Intel Xeon, Intel Xeon 6975P-C).", "single points in HSE06, then DD-PBE0, with the search for lower states, in our DFT code, 2 runs (105 atoms): 14 to 19 s each on one H200.", "relaxations of the film with the guest taken out, in r²SCAN at the searches' cutoff, in our DFT code, 4 runs (105 atoms): 84 to 220 s each on 4 vCPUs (AMD EPYC 9755).", "single points in r²SCAN, with the search for lower states, in our DFT code, 4 runs (105 atoms): 102 to 249 s each on 8 vCPUs (AMD EPYC 9755).", "single points in HSE06, then DD-PBE0, with the search for lower states, in our DFT code, 2 runs (106 atoms): 18 to 19 s each on one H100.", "the free atom in r²SCAN, in our DFT code (1 atoms): 119 s on 8 vCPUs (AMD EPYC).", "the free atom in r²SCAN+rVV10, in our DFT code (1 atoms): 150 s on 8 vCPUs (AMD EPYC).", "the free atom in PBEsol, in our DFT code (1 atoms): 238 s on 8 vCPUs (AMD EPYC).", "the free atom in HSE06, in our DFT code (1 atoms): 66 s on 8 vCPUs (AMD EPYC).", "the free atom in DD-PBE0, in our DFT code (1 atoms): 160 s on 8 vCPUs (Intel Xeon).", "the guest's own crystal, relaxed in r²SCAN, in our DFT code (1 atoms): 37 s on 8 vCPUs (AMD EPYC).", "the guest's own crystal, relaxed in r²SCAN+rVV10, in our DFT code (1 atoms): 22 s on 8 vCPUs (AMD EPYC).", "the guest's own crystal, relaxed in PBEsol, in our DFT code (1 atoms): 11 s on 8 vCPUs (AMD EPYC)."]}